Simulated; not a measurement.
{"formula": "Mn3Pd2Au3", "space_group": "P-62m", "property": "electric field gradients and quadrupole couplings", "method": {"name": "r²SCAN", "program": "our DFT code", "known_error": "These runs use our DFT code's usual PAW data, as the ground state did."}, "notes": ["The gradients are for atoms at rest. Vzz is the tensor's principal value of largest size. A coupling is the size of eQVzz/h, for the isotope's tabulated quadrupole moment Q (Stone, IAEA, INDC(NDS)-0833, 2021).", "Spin–orbit coupling is left out, which can move the gradients at and beside Au. In our tests it moved some heavy elements' by next to nothing, and Bi's in Bi₂Se₃ by over half.", "The remaining notes are on the crystal's structure and ground state.", "r²SCAN can give a metal moments that are too large, or that the real one lacks, and can choose the wrong order.", "r²SCAN's large moments on Mn made several metals' volumes over 5% too large in our tests."], "caution": "Some of these results are doubtful; see the notes after them.", "values": {"sites": {"Mn": {"Vzz_1e21_V_per_m2": -3.06, "asymmetry": 0.48, "isotope": "55Mn", "quadrupole_coupling_size_MHz": 24.4, "highest_NQR_line_MHz": 7.03}, "Pd": {"Vzz_1e21_V_per_m2": -1.34, "asymmetry": 0.89, "isotope": "105Pd", "quadrupole_coupling_size_MHz": 21.5, "highest_NQR_line_MHz": 5.78}, "Au": {"Vzz_1e21_V_per_m2": -7.1, "asymmetry": 0.03, "isotope": "197Au", "quadrupole_coupling_size_MHz": 94.0, "highest_NQR_line_MHz": 47.0}}}, "structure": {"cell": {"a": 7.243, "c": 2.841}, "sites": [["Mn", "3f", 0.3915, 0, 0], ["Pd", "2d", "1/3", "2/3", 0.5], ["Au", "3g", 0.7633, 0, 0.5]], "relaxed_in": "r²SCAN", "starting_structure": "a calculated one from the Alexandria database"}, "ground_state": {"method": "r²SCAN", "program": "our DFT code", "energy_above_hull_meV_per_atom": 60, "magnetic_order": "antiferromagnetic"}, "notes_on_the_results": {"notes": ["Among the atoms of Au, Vzz lies along 2 different directions.", "By Löwdin's projections in our DFT code, Au's d orbitals hold 9.72 electrons, and dxy + dx²−y² − (dxz + dyz)/2 − dz² is +0.02, with z along the axis of Vzz. These counts move charge from anions to cations, so they compare only between sites with like neighbours, and to about 0.03 electron. A positive imbalance makes Vzz more positive, but uneven p orbitals, which aren't counted, often outweigh it.", "The gradient at Pd is what is left of large parts that cancel. In our repeats of gradients over 0.3 × 10²¹ V/m² that passed our other checks, our DFT code's and VASP's sizes differed by over a quarter at 3 of 36 sites of Pd.", "The gradient at Au is less sure than the known error says. Those of linear gold(I) were 11 to 38% too small, and those of square-planar gold(III) up to 1.9 mm/s off, most of all where the measured one is near zero.", "At Mn and Pd, a coarser mesh of k-points may change the gradient by up to a quarter, or by 0.04 × 10²¹ V/m² where it is small.", "The gradients are those of the magnetic state, whose order, uneven filling of the orbitals or slight distortion can give a site a gradient or an asymmetry that the structure's symmetry forbids. Where it makes a site's atoms differ, the largest is given. Vzz runs from −7.10 to +5.13 at Au, from −3.06 to −2.76 at Mn and from −1.34 to −0.57 at Pd. An NQR line leaves out the hyperfine field of that order, which would split it.", "Where the asymmetry is near 1, Vzz's sign and axis say little.", "The remaining notes are on the crystal's structure and ground state.", "In its magnetic order, a distortion strains the crystal by up to 0.6% and shifts atoms by up to 0.05 Å, which is averaged out in the structure that is given."]}, "run_times": {"this_property": ["Our DFT code, r²SCAN single point with electric field gradients (16 atoms, 800 k-points, spin-polarised): 6.2 min on 16 vCPUs (Intel Xeon).", "Our DFT code, r²SCAN single point with electric field gradients on a coarser k-mesh as a check (16 atoms, 384 k-points, spin-polarised): 2.2 min on 16 vCPUs (Intel Xeon).", "Our DFT code, r²SCAN single point (16 atoms, 480 k-points, spin-polarised): 6.2 min on 16 vCPUs (Intel Xeon).", "Together these used 3.9 vCPU-hours."]}}